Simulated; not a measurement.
{"formula": "Y3Rh9Si2Sb3", "space_group": "P-62m", "property": "electric field gradients and quadrupole couplings", "method": {"name": "r²SCAN", "program": "dft", "known_error": "In our tests on 74 crystals, 83 quadrupole couplings of various elements lay typically 10% from the measured ones, and within 25% four times in five, though small ones can be far off."}, "notes": ["The gradients are for atoms at rest. Vzz is the tensor's principal value of largest size. A coupling is the size of eQVzz/h, for the isotope's tabulated quadrupole moment Q (Stone, IAEA, INDC(NDS)-0833, 2021). A site's number counts its element's sites in the structure's order.", "Spin–orbit coupling is left out, which can move the gradients at and beside Sb. In our tests it moved some heavy elements' by next to nothing, and Bi's in Bi₂Se₃ by over half."], "caution": "Some of these results are doubtful; see the notes after them.", "structure": {"cell": {"a": 9.663, "c": 3.572}, "sites": [["Y", "3f", 0.4002, 0, 0], ["Rh", "3g", 0.165, 0, 0.5], ["Rh", "6k", 0.1856, 0.7027, 0.5], ["Si", "2c", "1/3", "2/3", 0], ["Sb", "3f", 0.7607, 0, 0]], "relaxed_in": "r²SCAN", "starting_structure": "a guess, made by putting other elements into another crystal's structure, and relaxing or resizing it with learned potentials"}, "values": {"sites": {"Y": {"Vzz_1e21_V_per_m2": 1.61, "asymmetry": 0.24}, "Rh1": {"Vzz_1e21_V_per_m2": -2.07, "asymmetry": 0.09}, "Rh2": {"Vzz_1e21_V_per_m2": -3.3, "asymmetry": 0.57}, "Si": {"Vzz_1e21_V_per_m2": -2.29, "asymmetry": 0.0}, "Sb": {"Vzz_1e21_V_per_m2": -2.42, "asymmetry": 0.29, "Vzz_axis": "at right angles to c", "isotope": "121Sb", "quadrupole_coupling_size_MHz": 31.8, "highest_NQR_line_MHz": 9.39}}}, "ground_state": {"method": "r²SCAN", "program": "dft", "energy_above_hull_meV_per_atom": 8, "magnetic_order": "none"}, "notes_on_the_results": {"notes": ["At Sb, a coarser mesh of k-points changes the gradient by 13%.", "By Löwdin's projections, Sb's p orbital along the axis of Vzz holds 1.14 electrons, and the two across it 1.09 each on average. These counts move charge from anions to cations, so they compare only between sites with like neighbours, and to about 0.03 electron. In our tests an imbalance of under 0.2 electron followed the gradient poorly.", "At Y, Rh1, Rh2 and Si, a coarser mesh of k-points may change the gradient by up to a quarter, or by 0.04 × 10²¹ V/m² where it is small."]}, "run_times": {"this_property": ["r²SCAN single point with electric field gradients (17 atoms, 882 k-points): 25 s on 16 vCPUs (AMD EPYC).", "r²SCAN single point with electric field gradients (17 atoms, 350 k-points): 41 s on 4 vCPUs (AMD EPYC).", "r²SCAN single point (17 atoms, 350 k-points): 77 s on 4 vCPUs (AMD EPYC).", "Together these used 15 vCPU-minutes."]}}